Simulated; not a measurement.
{"formula": "Nb4SnC2Se", "space_group": "P-6m2", "property": "plasma frequency and Fermi velocity", "method": {"name": "r²SCAN", "program": "The DFT code and BoltzTraP2 26.3.1", "known_error": "In our tests on 28 metals, its plasma frequencies missed the measured ones by 13% in the median and were mostly too high, most of all in the magnets Fe and FeSn, at 1.7 and 2.6 times the measured."}, "notes": ["BoltzTraP2 interpolated the bands from 400 irreducible k-points. The sums over the Fermi surface are at 300 K, without spin–orbit coupling. The plasma frequency is Drude's, unscreened. All electrons are taken to have one mean free path λ, which isn't calculated. Correlations that make electrons heavier are left out."], "values": {"plasma_frequency_eV": 4.81, "rms_fermi_velocity_1e5_m_per_s": 5.98, "resistivity_times_mean_free_path_1e-16_ohm_m2": 14.2, "lowest_plasma_frequency_eV": 3.41, "highest_plasma_frequency_eV": 5.37, "resistivity_times_mean_free_path_along_best_axis_1e-16_ohm_m2": 11.1, "resistivity_times_mean_free_path_along_worst_axis_1e-16_ohm_m2": 31.6}, "structure": {"cell": {"a": 3.324, "c": 12.849}, "sites": [["Nb", "2g", 0, 0, 0.3499], ["Nb", "2h", "1/3", "2/3", 0.1795], ["Sn", "1a", 0, 0, 0], ["C", "2i", "2/3", "1/3", 0.264], ["Se", "1d", "1/3", "2/3", 0.5]], "relaxed_in": "r²SCAN", "starting_structure": "a calculated one from the Open Quantum Materials Database"}, "ground_state": {"method": "r²SCAN", "program": "dft", "energy_above_hull_meV_per_atom": 32, "magnetic_order": "none"}, "notes_on_the_results": {"notes": ["The plasma frequency is 5.37 eV in the ab plane and 3.41 along c, with a root mean square of 4.81. On their own k-mesh, these sums have 0.38 states per eV and atom at the Fermi level.", "The resistivity times λ is 11.1 × 10⁻¹⁶ Ω m² in the ab plane and 31.6 along c, with a harmonic mean of 14.2."]}, "run_times": {"this_property": ["r²SCAN single point with band energies, 2 runs (8 atoms, 432 k-points): 15 s (bands at 72 k-points) and 31 s (bands at 132 k-points) on 4 vCPUs (AMD EPYC).", "r²SCAN single point with band energies, 3 runs (8 atoms, 432 k-points): from 13 s (bands at 400 k-points) to 15 s (bands at 320 k-points) on 16 vCPUs (AMD EPYC), summing to 43 s.", "BoltzTraP2, band interpolation and Boltzmann transport, 3 runs (8 atoms, 5 bands): from 11 s (72 irreducible k-points) to 11 s (400 irreducible k-points) on 4 vCPUs (AMD EPYC), summing to 33 s.", "Together these used 17 vCPU-minutes."]}}